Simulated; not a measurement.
{"formula": "ScPt2In7", "space_group": "I4/mmm", "property": "relaxed structure and formation energy", "method": {"name": "r²SCAN", "program": "our DFT code", "known_error": "On alloys and other crystals with few anions or none in our tests, it missed measured formation enthalpies by 0.05 eV per atom and volumes by 1.5% on average. Its competing phases and elements may have used any of our builds. Put on one zero, their energies agreed within 0.13 meV per atom in nine of ten, but about one magnetic run in fifty ended in another state."}, "notes": ["A learned potential took the relaxation's first steps, and DFT finished it. No distortion of lower symmetry was looked for, except any that an order of spins or orbitals brings, so the crystal may be unstable against one.", "The values with spin–orbit coupling rest on a further run, with no atom moved. All the others leave it out. In our tests on six compounds, our DFT code and VASP differed by 0.01 eV per atom on average in the coupling's effect on the formation energy.", "The hull is built from a list of measured and predicted phases of these elements, in the same method. Most of those were relaxed by a learned potential and then loosely by DFT, which in a few left the potential's cell as it was.", "In our tests the cohesive energies of 22 transition metals missed by 0.4 eV per atom on average, and a compound carries its elements' errors in proportion.", "The states at the Fermi level are averaged over about 0.1 eV.", "A label such as In1 counts that element's sites, in the structure's order.", "The formation energy is relative to hcp Sc (ferromagnetic in r²SCAN, unlike the real metal; the moments lower that metal by about 40 meV per Sc atom), fcc Pt and tetragonal In.", "Our list of phases has no other structure of this formula, so none was compared."], "structure": {"cell": {"a": 4.43, "c": 22.892}, "sites": [["Sc", "2a", 0, 0, 0], ["Pt", "4e", 0, 0, 0.3208], ["In", "2b", 0, 0, 0.5], ["In", "4d", 0, 0.5, 0.25], ["In", "8g", 0, 0.5, 0.1045]], "relaxed_in": "r²SCAN", "before_relaxation": {"source": "a calculated one from the Alexandria database", "space_group": "I4/mmm", "cell": {"a": 4.476, "c": 23.035}, "sites": [["Sc", "2a", 0, 0, 0], ["Pt", "4e", 0, 0, 0.3213], ["In", "2b", 0, 0, 0.5], ["In", "4d", 0, 0.5, 0.25], ["In", "8g", 0, 0.5, 0.1041]]}}, "values": {"formation_energy_eV_per_atom": -0.483, "energy_above_hull_meV_per_atom": 40, "cohesive_energy_eV_per_atom": 3.7, "band_gap_eV": 0.0, "states_at_fermi_level_per_eV_per_atom": 0.38, "unenhanced_sommerfeld_coefficient_mJ_per_K2_per_mol_of_atoms": 0.9, "density_g_per_cm3": 9.16, "volume_Å3_per_atom": 22.46, "magnetic_order": "none", "formation_energy_with_spin_orbit_eV_per_atom": -0.472, "band_gap_with_spin_orbit_eV": 0.0, "states_at_fermi_level_with_spin_orbit_per_eV_per_atom": 0.39, "dimensions_of_bonding": 3, "is_polar": false, "nearest_neighbours_Å": {"Pt–In": 2.74, "Sc–In": 3.13}, "neighbours": {"Sc": "12 In (4 at 3.13 and 8 at 3.26 Å) [cuboctahedron]", "Pt": "8 In (4 at 2.74 and 4 at 2.80 Å) [cube]", "In1": "4 Sc at 3.13 Å and 8 In at 3.26 Å [cuboctahedron]", "In2": "4 Pt at 2.74 Å and 6 In (4 at 3.13 and 2 at 3.33 Å)", "In3": "2 Pt at 2.80 Å (105° apart), 7 In (4 at 3.13, 2 at 3.26 and 1 at 3.33 Å) and 2 Sc at 3.26 Å"}, "lowest_mixture_of_other_formulas": [{"formula": "PtIn2", "space_group": "Fm-3m", "share_of_atoms": 0.6, "formation_energy_eV_per_atom": -0.608, "structure_is_from": "the Materials Project"}, {"formula": "ScIn3", "space_group": "Pm-3m", "share_of_atoms": 0.4, "formation_energy_eV_per_atom": -0.396, "structure_is_from": "the Materials Project"}], "energy_above_that_mixture_meV_per_atom": 40}, "notes_on_the_results": {"notes": ["No lower state came from starting with parallel or opposed spins."]}, "run_times": {"relaxation_and_ground_state": ["The learned potential PET-MAD, first guess at the structure, which DFT may not use (10 atoms): 17 s on 4 vCPUs (AMD EPYC).", "Our DFT code, r²SCAN single point, 8 runs: from 12 s (10 atoms, 144 k-points, light settings) to 48 s (20 atoms, 72 k-points, spin-polarised, light settings) on 4 vCPUs (Intel Xeon), summing to 3.2 min.", "Our DFT code, r²SCAN single point, 2 runs (20 atoms, spin-polarised, light settings): 11 s (72 k-points) and 48 s (100 k-points) on 16 vCPUs.", "Our DFT code, r²SCAN relaxation (10 atoms, 243 k-points, 4 steps): 10 s on 16 vCPUs (Intel Xeon).", "Our DFT code, r²SCAN single point with band energies (10 atoms, 243 k-points, bands at 127 k-points): 8 s on 16 vCPUs (AMD EPYC).", "Our DFT code, r²SCAN single point with density of states (10 atoms, 147 k-points, 1,176-point k-mesh for the density of states): 8 s on 16 vCPUs (AMD EPYC).", "Our DFT code, r²SCAN+SOC single point with density of states (10 atoms, 147 k-points, 1,176-point k-mesh for the density of states): 17 s on 16 vCPUs (AMD EPYC).", "Together these used 41 vCPU-minutes."]}}